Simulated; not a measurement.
{"property": "binding energies and charge levels of a defect pair", "host": "bixbyite Sc₂O₃", "formula": "Sc2O3", "space_group": "Ia-3", "defect": "N on a site of O next to N on a site of O", "symbol": "N_O–N_O", "method": "The defects' values and the gaps are calculated by DFT, and not measured. The main ones are the hybrid HSE06's, with PBE0's and r²SCAN's beside them where those were obtained. The program is the DFT code (and for some runs version 0.2.0), a plane-wave PAW code, at 420 eV, with one mean-value k-point in each supercell. In every functional the cell is held at r²SCAN's lattice, and the host's sites and the distances between them are r²SCAN's. At each charge r²SCAN relaxed many starts in the small cell (sites, bonds made or broken, spins and random moves), and the best of those in the main cell. HSE06 then relaxed the best few at the charges that might be stable, with further starts where a carrier might settle on one atom. PBE0, whose gap is wider, relaxed HSE06's lowest states again. Charged cells have Kumagai and Oba's correction (Phys. Rev. B 89, 195205), by our own code, with the static permittivity. Band edges are the perfect crystal's in the same functional, a hybrid's from a coarse mesh plus r²SCAN's change to a fine one, and they aren't shifted to the measured gap. As a check of the size, r²SCAN's lowest structures were relaxed again in the large cell. There is no spin–orbit coupling, dispersion term or vibrational energy. Each run's spin is collinear and fixed. Open shells with no net spin were tried only on dangling bonds in a covalent crystal, or where some moments had turned over by themselves. Holes on separate anions were mostly tried only with parallel spins, so their net spin is undecided.", "known_error": "Against 60 measured levels of pairs, most of them in Si and none a deep one in an oxide, this method's HSE06 missed by 0.09 eV on average and by at most 0.42, so close levels or spins may be in the wrong order, and 14 of the 60 came out metastable or at or beyond a band's edge. Against 18 measured binding energies HSE06 missed by 0.21 eV on average and by at most 0.74, nearly always binding too strongly. Other functionals' values weren't checked against measurements. Levels in wide-gap oxides and nitrides are probably less sure, since they move with the share of exact exchange. The large cell moved about 95% of r²SCAN's levels and bindings by 0.09 eV or less, though it tends to move a layered host's further. Searching 61 defects again, with three times the random moves, found a lower state in HSE06 for 5 of them, by 0.2 to 0.5 eV, and at 7 of 183 stable charges.", "definitions": "The two parts are nearest neighbours of their kinds of site, and an interstitial lies beside its partner or on an atom beside it. A binding energy is the separate parts' energy less the pair's, so it's positive where they attract. At a fixed charge the parts share it in the cheapest way that their counted states allow, which may leave a hole (h⁺) or an electron (e⁻) to the crystal. At a given Fermi level each has its own stable charge, and electrons come and go at that level. A neutral defect is the lowest of its neutral state and its charged ones with their carriers given to the crystal, at the band's edge or self-trapped. Each charge has the lowest sites, shape and spin that were found for it, so a level may join states on unlike sites. Levels are thermodynamic. Stable charges, structures and unlabelled values are HSE06's. A level at or just beyond an edge is of a localised state, and may lie inside the real gap, above all where HSE06's is too narrow. Another functional's values are for the same charges, from its own valence band, and may lie outside its own gap. They're left out where no such state was obtained in it, or its lowest isn't counted. A state isn't counted if a carrier has over 30% of its weight spread on the far half of the atoms, so shallow, hydrogen-like levels are missing, and such a donor or acceptor shows as charged across the gap. Nor is one in which the host breaks down at an extreme charge, by joining its anions with more holes than the parts bring or by further atoms leaving their sites, though most that have a milder charge's shape do count, as do most pairs with v_O at +2. Such states weren't searched in full. A state's energy is its cell's less the perfect cell's, with its electrons exchanged at the valence band's top and no reservoir for its atoms. Its nearest atoms are in Å from its middle. An atom's moment is the spin in its share of the cell, which can be a neighbour's dangling bond's. A small v is a vacancy.", "notes_with_values_in_HSE06_unless_they_name_another_method": ["Some of these results are doubtful; see the notes after them."], "band_gap_eV": {"HSE06": 5.7, "PBE0": 6.45, "r2SCAN": 4.44}, "binding_energies": {"at_fixed_charge": [{"reaction": "N_O(+2) + N_O(+2) → N_O–N_O(+4)", "doubt": "Undecided, since in HSE06 it would move by +0.6 eV with the rearranged states that aren't counted.", "binding_eV": {"HSE06": 2.71, "PBE0": 2.71, "r2SCAN": 3.04}}, {"reaction": "N_O(+1) + N_O(+2) → N_O–N_O(+3)", "binding_eV": {"HSE06": 3.79, "PBE0": 3.8, "r2SCAN": 3.85, "r2SCAN_in_the_large_cell": 3.84}}, {"reaction": "N_O(0) + N_O(+2) → N_O–N_O(+2)", "binding_eV": {"HSE06": 3.89, "PBE0": 3.89, "r2SCAN": 3.83, "r2SCAN_in_the_large_cell": 3.83}}, {"reaction": "N_O(0) + N_O(+1) → N_O–N_O(+1)", "binding_eV": {"HSE06": 2.99, "PBE0": 2.99, "r2SCAN": 2.92, "r2SCAN_in_the_large_cell": 2.92}}, {"reaction": "N_O(-1) + N_O(-1) → N_O–N_O(-2)", "binding_eV": {"HSE06": -0.26, "PBE0": -0.26, "r2SCAN": -0.26, "r2SCAN_in_the_large_cell": -0.25}}], "by_fermi_level_in_HSE06": [{"fermi_level": "the host's own trapped hole's", "reaction": "N_O(+4) + N_O(+4) + 4 e⁻ → N_O–N_O(+4)", "doubt": "Undecided, since in HSE06 it would move by +0.6 eV with the rearranged states that aren't counted.", "binding_eV": {"HSE06": -1.74}}, {"fermi_level": "mid-gap", "reaction": "N_O(-1) + N_O(-1) → N_O–N_O(+1) + 3 e⁻", "binding_eV": {"HSE06": 0.7}}, {"fermi_level": "the conduction band's bottom", "reaction": "N_O(-1) + N_O(-1) → N_O–N_O(-2)", "binding_eV": {"HSE06": -0.26}}], "between_neutral_defects_in_HSE06": {"binding_eV": {"HSE06": 1.59}, "with_their_carriers_in_the_crystal": []}, "further_apart_in_r2SCAN": {"charge": -2, "about": "Some pairings beyond nearest neighbours, on the nearest pair's kinds of site, each relaxed once at its spin, with no search. A negative energy means that it's bound more strongly.", "pairings": [{"sites_apart_Å": 3.64, "energy_above_the_nearest_pair_eV": {"r2SCAN": -0.01}}, {"sites_apart_Å": 3.99, "energy_above_the_nearest_pair_eV": {"r2SCAN": 0.02}}, {"sites_apart_Å": 4.2, "energy_above_the_nearest_pair_eV": {"r2SCAN": 0.01}}, {"sites_apart_Å": 4.24, "energy_above_the_nearest_pair_eV": {"r2SCAN": 0.04}}, {"sites_apart_Å": 4.34, "energy_above_the_nearest_pair_eV": {"r2SCAN": -0.08}}, {"sites_apart_Å": 4.48, "energy_above_the_nearest_pair_eV": {"r2SCAN": -0.1}}]}}, "stable_charges_in_HSE06": [4, 3, 2, 1, -2], "charge_transition_levels": [{"transition": "(+4/+3)", "above_valence_band_eV": {"HSE06": 0.79, "PBE0": 1.17, "r2SCAN": 0.28}, "below_conduction_band_in_HSE06_eV": 4.91}, {"transition": "(+3/+2)", "above_valence_band_eV": {"HSE06": 1.77, "PBE0": 2.15, "r2SCAN": 0.98, "r2SCAN_in_the_large_cell": 1.0}, "below_conduction_band_in_HSE06_eV": 3.92}, {"transition": "(+2/+1)", "above_valence_band_eV": {"HSE06": 2.76, "PBE0": 3.15, "r2SCAN": 1.99, "r2SCAN_in_the_large_cell": 2.02}, "below_conduction_band_in_HSE06_eV": 2.93}, {"transition": "(+1/-2)", "above_valence_band_eV": {"HSE06": 3.17, "PBE0": 3.55, "r2SCAN": 2.35, "r2SCAN_in_the_large_cell": 2.36}, "below_conduction_band_in_HSE06_eV": 2.53}], "levels_of_metastable_charges_between": [{"transition": "(+1/0)", "above_valence_band_eV": {"HSE06": 3.28, "r2SCAN": 2.48}, "below_conduction_band_in_HSE06_eV": 2.42}, {"transition": "(0/-1)", "above_valence_band_eV": {"HSE06": 3.52, "r2SCAN": 2.55}, "below_conduction_band_in_HSE06_eV": 2.17}, {"transition": "(-1/-2)", "above_valence_band_eV": {"HSE06": 2.7, "r2SCAN": 2.02}, "below_conduction_band_in_HSE06_eV": 2.99}], "parts_alone": {"N_O": {"stable_charges_in_HSE06": [4, 2, 0, -1], "charge_transition_levels": [{"transition": "(+4/+2)", "above_valence_band_eV": {"HSE06": 1.3, "PBE0": 1.68, "r2SCAN": 0.5, "r2SCAN_in_the_large_cell": 0.53}, "below_conduction_band_in_HSE06_eV": 4.39}, {"transition": "(+2/0)", "above_valence_band_eV": {"HSE06": 1.87, "PBE0": 2.25, "r2SCAN": 1.02, "r2SCAN_in_the_large_cell": 1.05}, "below_conduction_band_in_HSE06_eV": 3.83}, {"transition": "(0/-1)", "above_valence_band_eV": {"HSE06": 2.19, "PBE0": 2.58, "r2SCAN": 1.45, "r2SCAN_in_the_large_cell": 1.45}, "below_conduction_band_in_HSE06_eV": 3.51}], "levels_of_metastable_charges_between": [{"transition": "(+4/+3)", "above_valence_band_eV": {"HSE06": 1.45, "PBE0": 1.83, "r2SCAN": 0.55, "r2SCAN_in_the_large_cell": 0.59}, "below_conduction_band_in_HSE06_eV": 4.25}, {"transition": "(+3/+2)", "above_valence_band_eV": {"HSE06": 1.15, "PBE0": 1.53, "r2SCAN": 0.44, "r2SCAN_in_the_large_cell": 0.48}, "below_conduction_band_in_HSE06_eV": 4.54}, {"transition": "(+2/+1)", "above_valence_band_eV": {"HSE06": 1.87, "PBE0": 2.25, "r2SCAN": 1.09, "r2SCAN_in_the_large_cell": 1.11}, "below_conduction_band_in_HSE06_eV": 3.83}, {"transition": "(+1/0)", "above_valence_band_eV": {"HSE06": 1.87, "PBE0": 2.24, "r2SCAN": 0.96, "r2SCAN_in_the_large_cell": 0.99}, "below_conduction_band_in_HSE06_eV": 3.83}]}}, "states": [{"method": "HSE06", "charge": 4, "stable_for_fermi_levels_eV": [0.0, 0.79], "net_spin_μB": 0, "structure": "One N lies between the sites, with 1 N at 1.10 Å, 3 O at 2.16 to 2.74 Å and 3 Sc at 2.40 to 2.80 Å. One N lies between the sites, with 1 N at 1.10 Å, 3 Sc at 2.33 to 2.68 Å and 5 O at 2.56 to 2.81 Å. A 4-fold site of O is empty, 1.38 Å from the N and 2.31 Å from the N. Those two atoms are 1.10 Å apart.", "energy_eV": {"HSE06": 362.986}, "of_which_Kumagai_Oba_correction_eV": 1.652, "nearest_atoms": ["N -0.24 -0.14 -0.15", "N -0.82 0.11 0.74", "O -0.77 -2.17 -0.68", "Sc 0.03 -1.17 -2.30", "Sc 0.41 2.07 0.97", "Sc 2.34 1.54 -1.88", "Sc -2.51 -1.58 0.63", "Sc 2.80 -0.77 0.87", "O 3.55 0.43 -0.63", "O 1.51 0.11 -3.08", "O 1.40 0.53 1.94", "O -1.02 2.41 -0.56", "O -3.32 0.10 -0.15", "Sc 0.24 -1.10 2.89", "O 1.66 2.76 -0.34", "O -1.17 -2.35 2.06", "O -1.16 0.47 -2.81"], "next_state_found": {"method": "HSE06", "higher_by_eV": {"HSE06": 0.25}, "net_spin_μB": 0, "structure": "One N lies 0.98 Å from a 4-fold site of O, with 1 N at 1.10 Å, 3 Sc at 2.29 to 2.77 Å and 5 O at 2.51 to 2.86 Å. One N lies between the sites, with 1 N at 1.10 Å, 7 O at 2.32 to 2.97 Å and 3 Sc at 2.35 to 2.65 Å. A 4-fold site of O is empty, 2.62 Å from the N and 1.82 Å from the N. Those two atoms are 1.10 Å apart."}}, {"method": "HSE06", "charge": 3, "stable_for_fermi_levels_eV": [0.79, 1.77], "net_spin_μB": 1, "structure": "One N lies 0.84 Å from a 4-fold site of O, with 1 N at 1.17 Å, 3 Sc at 2.24 to 2.63 Å and 2 O at 2.82 to 2.83 Å. One N lies 0.94 Å from a 4-fold site of O, with 1 N at 1.17 Å, 3 Sc at 2.22 to 2.86 Å and 2 O at 2.75 to 2.84 Å. Those two atoms are 1.17 Å apart. Its largest moments, in μB, are 0.41 on N and 0.40 on N.", "energy_eV": {"HSE06": 363.774}, "of_which_Kumagai_Oba_correction_eV": 0.918, "nearest_atoms": ["N 0.32 0.49 0.01", "N -0.32 -0.49 -0.01", "Sc -0.20 0.14 -2.14", "Sc -0.12 -2.48 1.29", "Sc 2.43 0.38 1.32", "Sc -0.24 2.72 1.28", "O 1.25 -1.09 2.17", "O 1.12 1.62 2.46", "O -1.49 -1.36 2.43", "Sc -2.82 -0.14 1.32", "O -1.58 1.33 2.11"], "next_state_found": {"method": "HSE06", "higher_by_eV": {"HSE06": 0.45}, "net_spin_μB": 1, "structure": "One N lies 0.83 Å from a 4-fold site of O, with 1 N at 1.16 Å, 3 Sc at 2.26 to 2.86 Å and 3 O at 2.54 to 2.80 Å. One N lies between the sites, with 1 N at 1.16 Å, 3 Sc at 2.22 to 2.78 Å and 5 O at 2.50 to 2.88 Å. A 4-fold site of O is empty, 2.50 Å from the N and 1.39 Å from the N. Those two atoms are 1.16 Å apart. Its largest moments, in μB, are 0.40 on N and 0.38 on N."}}, {"method": "HSE06", "charge": 2, "stable_for_fermi_levels_eV": [1.77, 2.76], "net_spin_μB": 2, "structure": "One N lies 0.83 Å from a 4-fold site of O, with 1 N at 1.26 Å, 3 Sc at 2.18 to 2.42 Å and 1 O at 2.76 Å. One N lies 0.83 Å from a 4-fold site of O, with 1 N at 1.26 Å, 3 Sc at 2.18 to 2.42 Å and 1 O at 2.76 Å. Those two atoms are 1.26 Å apart. Its largest moments, in μB, are 0.81 on N, 0.81 on N and 0.10 on Sc.", "energy_eV": {"HSE06": 365.547}, "of_which_Kumagai_Oba_correction_eV": 0.404, "nearest_atoms": ["N 0.42 0.47 0.00", "N -0.42 -0.47 0.00", "Sc 0.00 0.00 -2.09", "Sc 0.07 -2.52 1.15", "Sc -0.07 2.52 1.15", "Sc -2.53 -0.27 1.16", "Sc 2.54 0.27 1.16", "O -1.29 -1.50 2.41", "O 1.29 1.51 2.41", "O 1.43 -1.20 2.08", "O -1.43 1.20 2.08"]}, {"method": "HSE06", "charge": 1, "stable_for_fermi_levels_eV": [2.76, 3.17], "net_spin_μB": 1, "structure": "One N lies 0.77 Å from a 4-fold site of O, with 1 N at 1.36 Å and 3 Sc at 2.09 to 2.33 Å. One N lies 0.77 Å from a 4-fold site of O, with 1 N at 1.36 Å and 3 Sc at 2.09 to 2.33 Å. Those two atoms are 1.36 Å apart. Its largest moments, in μB, are 0.43 on N and 0.43 on N.", "energy_eV": {"HSE06": 368.31}, "of_which_Kumagai_Oba_correction_eV": 0.095, "nearest_atoms": ["N 0.45 0.51 0.00", "N -0.45 -0.51 0.00", "Sc 0.00 0.00 -1.98", "Sc 0.06 -2.44 1.14", "Sc -0.05 2.45 1.14", "Sc -2.46 -0.29 1.16", "Sc 2.46 0.29 1.16", "O -1.29 -1.52 2.49", "O 1.29 1.52 2.49", "O -1.43 1.19 2.12", "O 1.43 -1.19 2.12"], "next_state_found": {"method": "HSE06", "higher_by_eV": {"HSE06": 0.44}, "net_spin_μB": 1, "structure": "One N lies 0.84 Å from a 4-fold site of O, with 1 N at 1.37 Å and 4 Sc at 2.05 to 2.73 Å. One N lies 0.57 Å from a 4-fold site of O, with 1 N at 1.37 Å, 4 Sc at 2.08 to 2.61 Å and 1 O at 2.69 Å. Those two atoms are 1.37 Å apart. Its largest moments, in μB, are 0.46 on N and 0.39 on N."}}, {"method": "HSE06", "charge": 0, "stable_for_fermi_levels_eV": null, "net_spin_μB": 0, "structure": "One N lies 0.68 Å from a 4-fold site of O, with 1 N at 1.55 Å and 3 Sc at 2.06 to 2.20 Å. One N lies 0.68 Å from a 4-fold site of O, with 1 N at 1.55 Å and 4 Sc at 2.06 to 2.89 Å. Those two atoms are 1.55 Å apart.", "energy_eV": {"HSE06": 371.588}, "of_which_Kumagai_Oba_correction_eV": 0}, {"method": "HSE06", "charge": -1, "stable_for_fermi_levels_eV": null, "net_spin_μB": 1, "structure": "One N lies on a 4-fold site of O, with 4 Sc at 2.09 to 2.21 Å and 1 N at 2.64 Å. One N lies on a 4-fold site of O, with 4 Sc at 2.08 to 2.21 Å and 1 N at 2.64 Å. Those two atoms are 2.64 Å apart. Its largest moments, in μB, are 0.45 on N and 0.44 on N.", "energy_eV": {"HSE06": 375.11}, "of_which_Kumagai_Oba_correction_eV": 0.105}, {"method": "HSE06", "charge": -2, "stable_for_fermi_levels_eV": [3.17, 5.7], "net_spin_μB": 0, "structure": "One N lies on a 4-fold site of O, with 4 Sc at 2.04 to 2.09 Å. One N lies on a 4-fold site of O, with 4 Sc at 2.03 to 2.10 Å. Those two atoms are 3.45 Å apart.", "energy_eV": {"HSE06": 377.812}, "of_which_Kumagai_Oba_correction_eV": 0.397, "nearest_atoms": ["N -0.17 1.30 1.13", "N 0.17 -1.30 -1.13", "Sc 1.66 -2.19 -0.08", "Sc -1.09 2.64 2.37", "Sc -1.09 -2.19 -2.46", "Sc 1.30 0.58 2.37", "Sc -1.07 0.22 -0.38", "Sc 1.29 -0.15 -2.47", "Sc 0.95 2.64 -0.02", "O 2.55 1.76 1.01", "O 0.17 1.74 3.85", "O 0.26 4.02 1.47", "O -0.19 -0.85 -3.85", "O 0.27 1.44 -1.63", "O 2.92 -0.84 -1.22", "O -2.58 -0.96 -1.58", "O 0.17 -3.21 1.06", "O -2.11 -0.88 1.13"], "next_state_found": {"method": "HSE06", "higher_by_eV": {"HSE06": 0.05}, "net_spin_μB": 0, "structure": "One N lies on a 4-fold site of O, with 4 Sc at 2.04 to 2.07 Å. One N lies on a 4-fold site of O, with 4 Sc at 2.04 to 2.07 Å. Those two atoms are 2.94 Å apart."}}, {"method": "HSE06", "charge": -3, "stable_for_fermi_levels_eV": null, "net_spin_μB": 1, "structure": "One N lies on a 4-fold site of O, with 4 Sc at 2.02 to 2.17 Å. One N lies on a 4-fold site of O, with 4 Sc at 2.03 to 2.08 Å. Those two atoms are 3.43 Å apart. Its largest moments, in μB, are 0.22 on Sc, 0.21 on Sc, 0.10 on Sc and 0.10 on Sc.", "energy_eV": {"HSE06": 384.006}, "of_which_Kumagai_Oba_correction_eV": 0.827}, {"method": "HSE06", "charge": -4, "stable_for_fermi_levels_eV": null, "net_spin_μB": 0, "structure": "One N lies on a 4-fold site of O, with 4 Sc at 2.01 to 2.26 Å. One N lies on a 4-fold site of O, with 4 Sc at 2.01 to 2.06 Å. Those two atoms are 3.43 Å apart.", "energy_eV": {"HSE06": 390.293}, "of_which_Kumagai_Oba_correction_eV": 1.482}], "search": {"charges_tried": [-4, -3, -2, -1, 0, 1, 2, 3, 4, 5, 6, 7, 8], "r2SCAN_relaxations_in_the_small_cell": 756, "r2SCAN_relaxations_in_the_main_cell": 94, "HSE06_relaxations": 34}, "host_crystal": {"lattice": "relaxed in r²SCAN", "primitive_cell_Å": ["4.9176 4.9176 4.9176", "4.9176 -4.9176 -4.9176", "-4.9176 4.9176 -4.9176"], "atoms_Å": ["Sc 0.0000 0.0000 0.0000", "Sc 0.0000 4.9176 0.0000", "Sc 0.0000 0.0000 -4.9176", "Sc 4.9176 0.0000 0.0000", "Sc -2.1054 4.9176 -2.4588", "Sc 7.0231 0.0000 -2.4588", "Sc 2.1054 0.0000 -2.4588", "Sc 2.8122 4.9176 -2.4588", "Sc 2.4588 2.8122 0.0000", "Sc 2.4588 2.1054 -4.9176", "Sc 7.3764 2.1054 0.0000", "Sc -2.4588 2.8122 -4.9176", "Sc 0.0000 2.4588 -7.0231", "Sc 4.9176 2.4588 2.1054", "Sc 4.9176 2.4588 -2.8122", "Sc 0.0000 2.4588 -2.1054", "O 0.9392 1.3915 -3.6275", "O 3.9784 3.5261 -1.2901", "O -0.9392 3.5261 -3.6275", "O 5.8568 1.3915 -1.2901", "O 0.9392 8.4438 -1.2901", "O 3.9784 -3.5261 -3.6275", "O -0.9392 6.3091 -1.2901", "O 5.8568 -1.3915 -3.6275", "O 1.2901 5.8568 -3.5261", "O 3.6275 -0.9392 -1.3915", "O 1.2901 3.9784 -1.3915", "O 3.6275 0.9392 -3.5261", "O 3.6275 5.8568 3.5261", "O 1.2901 -0.9392 -8.4438", "O 3.6275 3.9784 1.3915", "O 1.2901 0.9392 -6.3091", "O 1.3915 6.2077 0.9392", "O 3.5261 -1.2901 -5.8568", "O 3.5261 6.2077 -0.9392", "O 1.3915 -1.2901 -3.9784", "O 3.5261 3.6275 -3.9784", "O 1.3915 1.2901 -0.9392", "O 1.3915 3.6275 -5.8568", "O 3.5261 1.2901 0.9392"], "static_permittivity_in_r2SCAN_xx_yy_zz": [15.6, 15.6, 15.6], "supercells": {"small": {"atoms": 80, "nearest_image_Å": 9.8}, "main": {"atoms": 160, "nearest_image_Å": 13.9, "matrix": [[1, 2, 1], [-2, -1, -1], [-1, 0, 1]], "k_point": [-0.02, -0.23, 0.5]}, "large": {"atoms": 320, "nearest_image_Å": 17}}}, "notes_on_the_results": {"notes_with_values_in_HSE06_unless_they_name_another_method": ["N_O–N_O(+4) has a state in which atoms of the host have joined or left their sites, which isn't counted, whether the host or a guest holds the further holes. It would lie under the less positive charges for a Fermi level below 1.44 eV. The state that is given lies 0.65 eV above it.", "N_O–N_O(+6) has a state in which atoms of the host have joined or left their sites, which isn't counted, whether the host or a guest holds the further holes. It would lie under the less positive charges for a Fermi level below 0.25 eV.", "In HSE06 the host traps a hole by itself, 0.19 eV from the band's edge, so a further one that a defect holds no more than 0.05 eV deeper isn't counted."]}, "run_times": ["search of many r²SCAN relaxations, four at a time, in the small cell, 14 runs (80 atoms): 870 to 2,507 s each on 16 vCPUs (AMD EPYC, Intel Xeon).", "r²SCAN relaxation, in the main cell, 103 runs: 52 to 631 s each on 8 vCPUs (AMD EPYC, Intel Xeon).", "HSE06 band edges, in the primitive cell (40 atoms): 11 s on 32 vCPUs (AMD EPYC).", "r²SCAN band edges, in the primitive cell, 2 runs (40 atoms): 11 to 17 s each on 32 vCPUs (AMD EPYC).", "HSE06 relaxation, in the main cell, 35 runs: 6 to 23 s each on one H100.", "r²SCAN relaxation, in the large cell, 7 runs: 5 to 12 s each on one H100.", "PBE0 relaxation, in the main cell, 7 runs: 6 to 11 s each on one H100.", "PBE0 band edges, in the primitive cell (40 atoms): 13 s on 32 vCPUs (AMD EPYC)."]}